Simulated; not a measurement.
{"formula": "Co5InSe8", "space_group": "C2/m", "property": "band gap", "method": {"name": "HSE06, without phonons or spin–orbit coupling, but for the values that name the coupling", "program": "dft", "known_error": "In our tests on eight compounds of Cr, Fe, Co or Ni without moments, HSE06's gap was always wider than the measured one, by 0.5 to 2.3 eV, about as much as it lay above plain r²SCAN's."}, "notes": ["If this gap lies between the filled and the empty d levels of Co, HSE06 may overstate it, since in pyrite it sets such levels over 1 eV farther apart than GW does (Zhang and Jiang, 2021, Front. Chem. 9, 747972).", "HSE06's band edges were sought on its k-mesh, at points where the ground state's bands lie at or near their edges, and where its own levels pointed to a narrower gap. So a place that symmetry doesn't fix is usually taken from those bands, and is only rough.", "The change that spin–orbit coupling makes to the gap is from HSE06 made self-consistent with it.", "Coordinates of k are in the reciprocal axes of the conventional cell."], "caution": "The crystal's structure or ground state is in some doubt; see the notes after the results.", "values": {"band_gap_eV": 0.36, "gap_type": "indirect", "valence_top_at": "zone-boundary point k = (1, 0, −0.5)", "conduction_bottom_at": "near k = (1, 0.47, −0.5)", "least_direct_gap_eV": 0.93, "least_direct_gap_at": "near k = (0.94, 0.15, −0.5)", "band_gap_with_spin_orbit_eV": 0.32, "least_direct_gap_with_spin_orbit_eV": 0.93}, "structure": {"cell": {"a": 18.26, "b": 3.511, "c": 8.455, "beta": 106.17}, "sites": [["Co", "2a", 0, 0, 0], ["Co", "4i", 0.296, 0, 0.6767], ["Co", "4i", 0.3411, 0, 0.0244], ["In", "2d", 0, 0.5, 0.5], ["Se", "4i", 0.0844, 0, 0.8289], ["Se", "4i", 0.1755, 0, 0.4838], ["Se", "4i", 0.2391, 0, 0.1537], ["Se", "4i", 0.4237, 0, 0.8583]], "relaxed_in": "r²SCAN", "starting_structure": "a calculated one from the Open Quantum Materials Database"}, "ground_state": {"method": "r²SCAN", "program": "dft", "energy_above_hull_meV_per_atom": 102, "band_gap_eV": 0.0, "magnetic_order": "none"}, "notes_on_the_results": {"notes": ["The remaining notes are on the crystal's structure and ground state.", "The ground state's bands, in r²SCAN, touch or overlap only slightly, and that functional can close a real gap."]}, "run_times": {"this_property": ["HSE06 single point with band energies, 9 runs (14 atoms): from 41 s (25 k-points, bands at 14 k-points) to 1.9 min (80 k-points, bands at 17 k-points) on 16 vCPUs (Intel Xeon), summing to 11 min.", "HSE06 single point, 3 runs (14 atoms): from 29 s (25 k-points) to 76 s (80 k-points) on 16 vCPUs (Intel Xeon), summing to 2.3 min.", "r²SCAN+SOC single point with band energies (14 atoms, 120 k-points, with a search for the band edges over many further k-points): 48 s on 16 vCPUs (Intel Xeon).", "HSE06+SOC single point with band energies, 3 runs (14 atoms, 36 k-points): from 4.6 min (bands at 3 k-points) to 8.1 min (bands at 14 k-points) on 32 vCPUs (Intel Xeon), summing to 20 min.", "Together these used 15 vCPU-hours."]}}